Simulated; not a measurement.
{"film": "amorphous InGaZnO₄ of low density (4.75 g/cm³)", "defect": "none", "method": "Plane-wave PAW DFT in VASP 6.6.1, with the potentials In_d, Ga_d_GW, Zn, O and H, at 450 eV, in a periodic amorphous cell of about 72 metal atoms, made self-consistent at the one k-point (¼, ¼, ¼). Each run begins with a rough one in PBEsol, which in a charged cell gives a BRMIX warning, as it starts from neutral atoms. Every run is a single point at a structure that r²SCAN relaxed in our DFT code, in a cell that a learned potential had quenched. The O K edge is the absorption of X-rays by one O's 1s electron, in the dipole approximation, as the mean of three polarisations. The cell is made self-consistent, without spin, with a whole 1s electron or half of one taken from that O and from the cell, in the meta-GGA r²SCAN or LAK. With that density held, the empty levels are found at four special k-points. A line's energy is its level, plus the cost in total energy of the whole hole in the same functional, plus one constant for each method, which puts crystalline ZnO's highest peak at 537.6 eV, the median of seven published spectra, which span 1.1 eV. Lines are Gaussians, 1 eV wide at half height, and there are no vibrations or excitations of a second electron. Everything is for 528 to 548 eV. The edge is where the cross-section first reaches 0.25 Mb, the mean energy is weighted by it, and a peak is a maximum that stands out by 3% of the highest. An initial-state shift is the depth of r²SCAN's 1s level with no hole, less the mean in the perfect cell. The O were drawn at random. In, Ga and Zn count as bonded to O within 2.65, 2.35 and 2.5 Å, and to H within 2.45, 2.2 and 2.25, and H to O within 1.3.", "film's_making": "The film is modelled by 8 cubic, periodic and stoichiometric cells of 168 atoms, with no surface and no hydrogen of their own. A learned potential cooled each from a melt, at 10 K/ps from 1,900 to 700 K, in a swollen box that it then released, which left it less dense, with wider voids. r²SCAN relaxed the cells to zero pressure, though a cube keeps a shear stress of about 1 GPa, and aged them: it put a vacancy (neutral, and +2) or a proton at each O, or a hydride beside each metal atom, relaxed, undid that and relaxed again, and kept any form that was over 0.04 eV lower with no O–O or metal–metal bond. A wider search can still find lower ones. A sputtered or ALD film isn't made so, and its structure may differ.", "known_errors": "At three sites in r²SCAN with a whole hole, a 3×3×3 mesh in place of the four k-points changed the cross-section by 1% on average, and moved the edge and peaks by at most 0.1 eV, though a faint peak can come or go. No larger cell was tried, and no second code has repeated a spectrum.", "lab_check": "Six measured peaks of crystalline β-Ga₂O₃, In₂O₃ and Mg(OH)₂ were compared with our nearest ones. On the scale that we had fixed beforehand, from the highest peaks of ZnO and MgO, r²SCAN's with a whole hole were 1.0 eV off on average, or 30% of the peaks' spacing, which misses our bar of 15%. That matched different peaks of MgO, so after seeing the spectra we set the scale here on ZnO alone. On it the miss is 0.5 eV (15%) with a whole hole in either functional, which is no fresh test. Half a hole does as well on the oxides, but gives no separate first peak in the hydroxide. The heights weren't checked, and we found no measured spectrum of a film like these or of a defect.", "series": "O K edges: perfect cells of amorphous InGaZnO₄ of low density (4.75 g/cm³)", "cell": {"name": "cell 1", "atoms": "In24 Ga24 Zn24 O96", "side_Å": 13.92, "film's_density_g/cm³": 4.75}, "atoms": [{"O": "atom 72", "neighbours_(and_how_many_O_each_metal_has)": "Ga at 1.85 Å (4 O), In at 2.13 Å (5 O), In at 2.14 Å (5 O)", "initial-state_shift_in_r²SCAN_eV": -0.01, "cross-section_in_Mb_at_every_0.5_eV_from_528_eV": {"r²SCAN, whole hole": "0.00 0.00 0.00 0.00 0.00 0.02 0.06 0.16 0.43 0.75 0.86 0.89 0.91 0.87 0.90 0.97 0.82 0.65 0.56 0.54 0.52 0.53 0.54 0.51 0.51 0.53 0.58 0.58 0.48 0.41 0.38 0.37 0.38 0.37 0.38 0.38 0.39 0.39 0.37 0.36 0.35"}, "peaks_in_eV_(and_Mb)": {"r²SCAN, whole hole": "533.9 (0.91), 535.4 (0.97), 541.3 (0.60)", "r²SCAN, half a hole": "535.5 (1.16), 538.5 (0.69), 541.0 (0.77)", "LAK, whole hole": "533.9 (0.89), 535.3 (0.99), 538.8 (0.53), 541.2 (0.59)"}, "edge_eV": {"r²SCAN, whole hole": 531.71, "r²SCAN, half a hole": 531.57, "LAK, whole hole": 531.6}, "mean_energy_eV": {"r²SCAN, whole hole": 538.48, "r²SCAN, half a hole": 538.75, "LAK, whole hole": 538.45}}, {"O": "atom 73", "neighbours_(and_how_many_O_each_metal_has)": "Ga at 1.83 Å (4 O), Ga at 1.84 Å (4 O), Zn at 1.99 Å (4 O)", "initial-state_shift_in_r²SCAN_eV": 0.3, "cross-section_in_Mb_at_every_0.5_eV_from_528_eV": {"r²SCAN, whole hole": "0.00 0.00 0.00 0.00 0.00 0.00 0.01 0.05 0.12 0.23 0.40 0.62 0.88 1.17 1.23 1.10 1.02 0.95 0.88 0.78 0.70 0.63 0.56 0.56 0.55 0.53 0.51 0.48 0.46 0.44 0.41 0.36 0.35 0.37 0.38 0.37 0.34 0.34 0.37 0.38 0.39"}, "peaks_in_eV_(and_Mb)": {"r²SCAN, whole hole": "534.8 (1.25), 544.9 (0.39)", "r²SCAN, half a hole": "536.7 (1.18)", "LAK, whole hole": "534.6 (1.17)"}, "edge_eV": {"r²SCAN, whole hole": 532.58, "r²SCAN, half a hole": 532.68, "LAK, whole hole": 532.49}, "mean_energy_eV": {"r²SCAN, whole hole": 538.74, "r²SCAN, half a hole": 539.18, "LAK, whole hole": 538.67}}, {"O": "atom 89", "neighbours_(and_how_many_O_each_metal_has)": "Ga at 1.82 Å (4 O), In at 2.08 Å (5 O), In at 2.18 Å (5 O)", "initial-state_shift_in_r²SCAN_eV": 0.18, "cross-section_in_Mb_at_every_0.5_eV_from_528_eV": {"r²SCAN, whole hole": "0.00 0.00 0.00 0.00 0.00 0.05 0.16 0.26 0.47 0.75 0.81 0.72 0.77 0.89 0.90 0.75 0.62 0.64 0.63 0.57 0.60 0.65 0.62 0.52 0.42 0.39 0.41 0.46 0.51 0.55 0.54 0.51 0.49 0.45 0.42 0.43 0.42 0.36 0.31 0.32 0.33"}, "peaks_in_eV_(and_Mb)": {"r²SCAN, whole hole": "532.8 (0.82), 534.8 (0.91), 536.7 (0.65), 538.6 (0.66), 542.6 (0.55)", "r²SCAN, half a hole": "534.9 (0.96), 538.6 (0.84), 542.5 (0.68)", "LAK, whole hole": "532.7 (0.79), 534.6 (0.93), 538.5 (0.64), 542.7 (0.54)"}, "edge_eV": {"r²SCAN, whole hole": 531.45, "r²SCAN, half a hole": 531.45, "LAK, whole hole": 531.38}, "mean_energy_eV": {"r²SCAN, whole hole": 538.61, "r²SCAN, half a hole": 538.84, "LAK, whole hole": 538.52}}, {"O": "atom 133", "neighbours_(and_how_many_O_each_metal_has)": "In at 2.08 Å (4 O), In at 2.10 Å (5 O), In at 2.23 Å (5 O), In at 2.56 Å (6 O)", "initial-state_shift_in_r²SCAN_eV": 0.19, "cross-section_in_Mb_at_every_0.5_eV_from_528_eV": {"r²SCAN, whole hole": "0.00 0.00 0.00 0.00 0.00 0.02 0.07 0.26 0.76 1.24 1.24 0.94 0.74 0.66 0.60 0.61 0.55 0.49 0.44 0.44 0.50 0.56 0.54 0.52 0.56 0.59 0.57 0.52 0.45 0.39 0.36 0.38 0.41 0.40 0.38 0.39 0.41 0.40 0.37 0.36 0.36"}, "peaks_in_eV_(and_Mb)": {"r²SCAN, whole hole": "532.7 (1.30), 538.6 (0.56), 540.5 (0.59), 546.1 (0.41)", "r²SCAN, half a hole": "533.0 (1.27), 538.3 (0.65), 540.7 (0.73)", "LAK, whole hole": "532.6 (1.22), 538.4 (0.54), 541.0 (0.57), 546.0 (0.41)"}, "edge_eV": {"r²SCAN, whole hole": 531.49, "r²SCAN, half a hole": 531.41, "LAK, whole hole": 531.35}, "mean_energy_eV": {"r²SCAN, whole hole": 538.33, "r²SCAN, half a hole": 538.41, "LAK, whole hole": 538.28}}, {"O": "atom 121", "neighbours_(and_how_many_O_each_metal_has)": "Ga at 1.85 Å (4 O), Zn at 2.00 Å (4 O), In at 2.11 Å (5 O)", "initial-state_shift_in_r²SCAN_eV": -0.09, "cross-section_in_Mb_at_every_0.5_eV_from_528_eV": {"r²SCAN, whole hole": "0.00 0.00 0.00 0.00 0.01 0.05 0.15 0.26 0.41 0.64 0.82 1.00 1.06 0.89 0.77 0.67 0.62 0.67 0.68 0.63 0.58 0.61 0.65 0.57 0.51 0.50 0.48 0.46 0.45 0.45 0.45 0.41 0.39 0.35 0.33 0.36 0.37 0.37 0.36 0.36 0.38"}, "peaks_in_eV_(and_Mb)": {"r²SCAN, whole hole": "533.8 (1.08), 536.8 (0.69), 538.9 (0.65)", "r²SCAN, half a hole": "534.0 (1.13), 536.9 (0.82), 538.7 (0.81)", "LAK, whole hole": "533.8 (1.08), 536.6 (0.66), 538.9 (0.61)"}, "edge_eV": {"r²SCAN, whole hole": 531.47, "r²SCAN, half a hole": 531.56, "LAK, whole hole": 531.47}, "mean_energy_eV": {"r²SCAN, whole hole": 538.41, "r²SCAN, half a hole": 538.68, "LAK, whole hole": 538.35}}, {"O": "atom 78", "neighbours_(and_how_many_O_each_metal_has)": "Ga at 1.86 Å (4 O), Ga at 1.95 Å (4 O), In at 2.05 Å (5 O)", "initial-state_shift_in_r²SCAN_eV": 0.52, "cross-section_in_Mb_at_every_0.5_eV_from_528_eV": {"r²SCAN, whole hole": "0.00 0.00 0.00 0.00 0.00 0.00 0.03 0.14 0.26 0.34 0.46 0.74 1.01 1.12 1.11 1.03 0.93 0.83 0.75 0.77 0.81 0.83 0.71 0.55 0.44 0.35 0.33 0.34 0.35 0.34 0.32 0.32 0.31 0.31 0.31 0.36 0.40 0.42 0.43 0.44 0.43"}, "peaks_in_eV_(and_Mb)": {"r²SCAN, whole hole": "534.6 (1.12), 538.4 (0.83)", "r²SCAN, half a hole": "535.7 (1.18), 538.3 (1.11)", "LAK, whole hole": "534.3 (1.09), 538.2 (0.78)"}, "edge_eV": {"r²SCAN, whole hole": 531.96, "r²SCAN, half a hole": 532.02, "LAK, whole hole": 531.94}, "mean_energy_eV": {"r²SCAN, whole hole": 538.53, "r²SCAN, half a hole": 538.84, "LAK, whole hole": 538.51}}, {"O": "atom 154", "neighbours_(and_how_many_O_each_metal_has)": "Ga at 1.83 Å (4 O), Zn at 2.00 Å (4 O), In at 2.08 Å (5 O)", "initial-state_shift_in_r²SCAN_eV": -0.37, "cross-section_in_Mb_at_every_0.5_eV_from_528_eV": {"r²SCAN, whole hole": "0.00 0.00 0.00 0.00 0.02 0.10 0.20 0.26 0.33 0.45 0.61 0.66 0.73 0.94 1.08 0.90 0.82 0.80 0.72 0.66 0.65 0.63 0.53 0.51 0.55 0.58 0.59 0.53 0.47 0.45 0.41 0.39 0.40 0.39 0.37 0.38 0.41 0.41 0.39 0.34 0.31"}, "peaks_in_eV_(and_Mb)": {"r²SCAN, whole hole": "534.9 (1.09), 540.8 (0.59), 546.4 (0.42)", "r²SCAN, half a hole": "535.9 (1.10), 540.5 (0.79), 546.2 (0.50)", "LAK, whole hole": "534.8 (1.05), 540.7 (0.57), 546.2 (0.41)"}, "edge_eV": {"r²SCAN, whole hole": 531.39, "r²SCAN, half a hole": 531.14, "LAK, whole hole": 531.38}, "mean_energy_eV": {"r²SCAN, whole hole": 538.61, "r²SCAN, half a hole": 538.96, "LAK, whole hole": 538.54}}, {"O": "atom 125", "neighbours_(and_how_many_O_each_metal_has)": "Zn at 1.86 Å (3 O), Zn at 1.93 Å (4 O), In at 2.05 Å (5 O)", "initial-state_shift_in_r²SCAN_eV": -0.08, "cross-section_in_Mb_at_every_0.5_eV_from_528_eV": {"r²SCAN, whole hole": "0.00 0.00 0.00 0.00 0.00 0.03 0.09 0.21 0.48 0.79 0.99 1.16 1.02 0.65 0.56 0.65 0.74 0.70 0.66 0.68 0.65 0.57 0.51 0.47 0.42 0.38 0.41 0.44 0.44 0.45 0.45 0.43 0.40 0.35 0.31 0.32 0.36 0.39 0.41 0.43 0.44"}, "peaks_in_eV_(and_Mb)": {"r²SCAN, whole hole": "533.6 (1.16), 536.1 (0.74), 542.7 (0.46)", "r²SCAN, half a hole": "533.7 (1.25), 537.4 (0.86), 542.9 (0.55)", "LAK, whole hole": "533.2 (1.11), 536.0 (0.72), 542.2 (0.43)"}, "edge_eV": {"r²SCAN, whole hole": 531.6, "r²SCAN, half a hole": 531.51, "LAK, whole hole": 531.41}, "mean_energy_eV": {"r²SCAN, whole hole": 538.4, "r²SCAN, half a hole": 538.61, "LAK, whole hole": 538.3}}], "mean_spectrum_of_those_atoms": {"cross-section_in_Mb_at_every_0.5_eV_from_528_eV": {"r²SCAN, whole hole": "0.00 0.00 0.00 0.00 0.00 0.03 0.10 0.20 0.41 0.65 0.77 0.84 0.89 0.90 0.89 0.84 0.76 0.72 0.66 0.63 0.62 0.63 0.58 0.53 0.50 0.48 0.48 0.48 0.45 0.44 0.41 0.40 0.39 0.38 0.36 0.37 0.39 0.38 0.38 0.37 0.37", "r²SCAN, half a hole": "0.00 0.00 0.00 0.00 0.01 0.05 0.11 0.22 0.39 0.55 0.67 0.79 0.88 0.92 0.96 0.97 0.94 0.87 0.82 0.79 0.80 0.79 0.74 0.68 0.64 0.63 0.63 0.59 0.57 0.54 0.50 0.49 0.46 0.43 0.43 0.45 0.44 0.43 0.43 0.42 0.41", "LAK, whole hole": "0.00 0.00 0.00 0.00 0.01 0.05 0.12 0.24 0.46 0.66 0.76 0.83 0.88 0.89 0.87 0.79 0.73 0.68 0.62 0.59 0.59 0.60 0.56 0.51 0.48 0.46 0.47 0.46 0.43 0.42 0.40 0.39 0.38 0.37 0.36 0.37 0.38 0.37 0.37 0.36 0.36"}, "peaks_in_eV_(and_Mb)": {"r²SCAN, whole hole": "534.7 (0.90)", "r²SCAN, half a hole": "535.3 (0.97)", "LAK, whole hole": "534.3 (0.89)"}, "edge_eV": {"r²SCAN, whole hole": 531.65, "r²SCAN, half a hole": 531.6, "LAK, whole hole": 531.54}, "mean_energy_eV": {"r²SCAN, whole hole": 538.51, "r²SCAN, half a hole": 538.78, "LAK, whole hole": 538.45}}, "run_times": ["r²SCAN ground state, with core levels and field gradients, in VASP (168 atoms): 685 s on 16 vCPUs (AMD EPYC).", "r²SCAN single point with a core hole, and its absorption at that density, in VASP, 8 runs (168 atoms): 2,050 to 3,715 s each on 16 vCPUs (AMD EPYC, Intel Xeon).", "r²SCAN single point with half a core hole, and its absorption at that density, in VASP, 8 runs (168 atoms): 1,859 to 4,928 s each on 16 vCPUs (AMD EPYC, Intel Xeon).", "LAK single point with a core hole, and its absorption at that density, in VASP, 8 runs (168 atoms): 1,897 to 3,590 s each on 16 vCPUs (AMD EPYC, Intel Xeon).", "LAK ground state, with core levels and field gradients, in VASP (168 atoms): 886 s on 16 vCPUs (AMD EPYC)."]}